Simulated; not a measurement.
{"formula": "VO(PO4)", "space_group": "C2/m", "property": "point defect", "of": {"defect": "O vacancy", "site": ["O", "4i", 0.3693, 0, 0.2746]}, "method": {"name": "r²SCAN+rVV10 supercell at one k-point, searched from several starting structures in PBEsol, corrected for its size, and set against HSE06's band edges", "program": "VASP 6.6.1, with our DFT code for the band edges and the permittivity, and pydefect 0.10.1 for the correction", "known_error": "Seven anion vacancies' levels were 0.6 eV from measured ones on average; formation energies were 0.5 eV off for Schottky and Frenkel pairs, nearly all in halides, and a like calculation of neutral oxygen vacancies was 0.8 eV off."}, "notes": ["The remaining notes are on the crystal's structure and ground state.", "In our tests on thirteen oxides of pentavalent V, the gap in r²SCAN was from 13% narrower than the measured one to 30% wider, and more often wider."], "caution": "Some of these results are doubtful; see the notes after them.", "values": {"stable_charges": null, "transition_levels": null, "formation_energy_with_fermi_level_at_valence_band_top_eV": null, "formation_energy_with_fermi_level_in_mid_gap_eV": null}, "structure": {"cell": {"a": 8.678, "b": 6.184, "c": 6.199, "beta": 105.39}, "sites": [["V", "4i", 0.1841, 0, 0.2204], ["P", "4i", 0.2463, 0, 0.752], ["O", "4i", 0.1221, 0, 0.8909], ["O", "4i", 0.1525, 0, 0.5043], ["O", "4i", 0.3693, 0, 0.2746], ["O", "8j", 0.1457, 0.3004, 0.1953]], "relaxed_in": "r²SCAN+rVV10", "starting_structure": "a calculated one from the Materials Project"}, "ground_state": {"method": "r²SCAN+rVV10", "program": "our DFT code", "energy_above_hull_meV_per_atom": 23, "magnetic_order": "none"}, "notes_on_the_results": {"notes": ["Charges from +2 to 0 were calculated, in a supercell of 112 atoms whose images lie 11.1 Å apart. There, at one mean-value k-point, away from Γ, VASP relaxed seven defect structures with PBEsol, and then, with r²SCAN+rVV10, the best at each charge that the defect held. A relaxation stops, often at its first step in the second functional, once it is predicted to gain under 4 meV more in the first or 8 meV in the second, and that gain is counted. One that runs out of steps may have up to 50 meV left. The size correction (after Kumagai and Oba) uses a static permittivity of 3.9 to 15.9 by axis. Of three sites it is on the one that is lowest at a charge of +2, by 0.45 and 1.07 eV in PBEsol. Its other charges were started only there, and on another site its levels may differ. Of the four sites that O has, only three were calculated.", "The band edges are HSE06's, by our DFT code, 3.3 eV apart. Aligned by the mean electrostatic potential, HSE06's valence-band top lies 0.74 eV below r²SCAN+rVV10's, and its conduction-band bottom 0.60 eV above r²SCAN+rVV10's, whose gap is 2.01 eV with the supercell's settings. Unless it is said below, a deep level stays put while those edges move, so its depth changes by that edge's shift.", "The defect's levels aren't settled, since at a charge of 0 a run didn't finish or didn't settle.", "The study goes on without counting those runs of the defect, so none of the numbers below is settled. That leaves no calculated state at a charge of 0, though one there may be stable. It may lie far lower, so any formation energy below may be far too high, and any charge beyond those that were calculated is a guess. As the Fermi level rises through the gap, the defect's charge goes from +2 to +1, then 0. (+2/+1) lies 1.07 eV above the valence-band top and 2.27 eV below the conduction-band bottom. (+1/0) isn't settled: at a charge of 0, a state that holds its electron may be missing. It isn't known whether the defect can turn negative.", "At a charge of +2, its nearest V (at first 1.55 Å away) moves about 0.6 Å outwards. At a charge of +1, with one unpaired electron and 85% of the atoms' spin on one V, its nearest V (at first 1.55 Å away) moves about 0.55 Å outwards.", "Formation energy, not settled: 0.03 eV with the Fermi level in mid-gap (−2.72 eV at the valence-band top and 1.46 eV or less at the conduction-band bottom), under the conditions of growth that favour the defect most, with a chemical potential, counted from the element at 0 K, of −1.55 eV for O, in equilibrium with solid VP₂O₇ from Alexandria and solid V₄O₅(PO₄)₂ from the Materials Project. Under the conditions that favour it least, it costs 0.45 eV more. Where the energy is below zero, the defect would form until it had moved the Fermi level.", "At a charge of +2 the defect can capture an electron from the conduction-band bottom, which frees 2.27 eV. Its luminescence isn't settled, since its levels aren't, so these numbers are only for information. The atoms then move, by 1.9 amu^½ Å in mass-weighted distance, and give 0.86 eV to phonons, so the emission peaks at 1.42 eV. Of that relaxation, 0.22 eV is the correction for the cell's size, mostly for the ions' polarisation beyond it. The motion and its forces are only those within the cell. By the forces that set off that motion, the phonons' mean energy is 95 meV, and so the Huang–Rhys factor is 9.0. That makes the band 0.67 eV wide at half its height in the cold, and 0.69 eV at 300 K. The two states' parabolas cross 0.59 eV up, which is the classical barrier to capture without light. Any error in HSE06's gap passes into these energies.", "The remaining notes are on the crystal's structure and ground state.", "The crystal lies 23 meV per atom above another structure of this formula, one from the Materials Project in space group P4/n."]}, "run_times": {"this_property": ["Our DFT code, r²SCAN single point, 2 runs (14 atoms): 9 s (60 k-points) and 18 s (245 k-points) on 4 vCPUs (AMD EPYC).", "Our DFT code, r²SCAN single point with band energies (14 atoms, 60 k-points, bands at 115 k-points): 9 s on 16 vCPUs (AMD EPYC).", "Our DFT code, r²SCAN single point with band energies (14 atoms, 60 k-points, bands at 12 k-points): 9 s on 4 vCPUs (AMD EPYC).", "Our DFT code, HSE06 single point with band energies (14 atoms, 75 k-points, bands at 1 k-point): 42 s on 16 vCPUs (Intel Xeon).", "Our DFT code, r²SCAN single point with band energies (14 atoms, 147 k-points, bands at 4 k-points): 14 s on 4 vCPUs (Intel Xeon).", "Our DFT code, r²SCAN DFPT Γ-point phonons, permittivity and Born charges with their ground state (14 atoms, 100 k-points, further k-points of its own for the field's response): 22 s on 16 vCPUs (AMD EPYC).", "pydefect, finite-size charge corrections, 10 runs: 2 to 4 s each on 4 vCPUs, summing to 31 s.", "Its runs, timed or not, include those on the perfect crystal, and any on an element, but not those behind its hull of competing phases."]}}